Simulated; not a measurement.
{"property": "formation energy and charge levels of a defect in a 2D semiconductor or insulator", "host": "monolayer WSe₂ (2H) under 4% biaxial tension", "formula": "WSe2", "defect": "an adatom of Ti", "symbol": "Ti_ad", "series": ["Adatoms on monolayer WSe₂ under 4% biaxial tension, with what is put in changing", "Ti_ad in monolayer WSe₂, with the biaxial strain changing"], "method": "Plane-wave PAW DFT in our DFT code, on a free-standing monolayer that repeats only in its plane, with no symmetry and no vibrations. r²SCAN+rVV10 made 132 rough relaxations in a cell of 48 sites at one k-point, from different sites, remade bonds, random moves and net spins, and from the lowest neutral shapes among 120 relaxations in the learned potential PET-MAD and in another. r²SCAN+rVV10 relaxed the lowest few at each charge in the main cell of 108 sites at Γ, and HSE06, which has no dispersion here, relaxed the lowest few of those, and each charge's shape at the next. r²SCAN+rVV10 also tried HSE06's lowest. rev-vdW-DF2 relaxed only r²SCAN+rVV10's lowest, or failing that HSE06's. Each of these three functionals has its own lattice, which is strained and held. Forces were brought under 0.025 eV/Å. The charges from −2 to +2 were tried. The screened hybrid is a single point on HSE06's structure. It is r²SCAN with a share of exact exchange that follows the sheet's calculated screening, from 6% at short range to 100% at long range. Spin–orbit coupling is only in the values that name it, which are single points with any moment along the normal. Each listed charge's lowest state in the main cell was tested by our DFT code's search for lower electronic states. A charged cell is corrected to a lone defect by our own form of the dielectric-slab correction (after Komsa and others, Phys. Rev. X 4, 031044), with r²SCAN+rVV10's static polarisabilities and the far atoms' potentials.", "lab_check_and_known_error": "This kind missed its lab check for levels, sites and ionisation energies, and passed it for the type of doping. The levels were measured by tunnelling in Mo and W dichalcogenides on substrates, while these sheets are free, and are themselves uncertain by 0.1 to 0.35 eV. With spin–orbit shifts added, HSE06's one-electron levels missed 21 measured depths by 0.30 eV on average (14% of the gap, against a mark of 10%), mostly by being shallower, and ordered 87% of clearly different pairs rightly. Its charge transition levels missed 12 by 0.29 eV (15%), the screened hybrid's by 0.27 (14%), and both ordered only 55% rightly. HSE06 had the measured type of doping in 24 of 26 cases, and the site, shape or spin in 10 of 14, some of them measured on thicker crystals, and two hosts' ionisation energies missed by 3% on average. Before doubtful measurements were set aside those were 25 of 29, 10 of 15 and, for three hosts, 6%. No formation energy was checked against a measurement. In r²SCAN+rVV10, and mostly in Mo and W dichalcogenides, a cell about twice as large moved formation energies and levels by 0.02 eV on average (under 1% of the mean energy or gap), though a shallow carrier's can move by 0.2. In that functional VASP repeated 49 formation energies to 0.02 eV on average (0.7% of their mean size), and 99 levels to under 0.01 eV (0.3% of the gap). In 59 cases from across this kind, a search with three times the starts found an HSE06 state that was over 0.1 eV lower (4% of a typical gap) at 10 of 195 charges, by up to 0.85 eV, though at none in a Mo or W dichalcogenide.", "definitions": "A defect counts as named while its guests stay near their sites and no other atom leaves its own by most of a bond. Other defects of the same atoms, such as swaps, weren't searched in full. Charge transition levels are thermodynamic, between the lowest shapes and spins found at each charge, and include the weakly screened energy of charging a sheet in vacuum. Of the band gaps, only the screened hybrid's and G₀W₀'s have that energy too, so a level just beyond another method's edge (a negative depth) can be inside a free sheet's gap. The screened hybrid's depths can be a few tenths of an eV too large, as its gap is mostly wider than G₀W₀'s and lacks spin–orbit coupling. A substrate or a dielectric would narrow the gap, and make donors and acceptors shallower. A carrier spreads over the cell if its mean weight on the outer half of the atoms is over 60% of that on all. A charge that is only such a carrier isn't counted, and a method that doesn't hold a charge has no value for its levels. A defect that is positive at mid-gap acts as a donor, and one that is negative as an acceptor, while a neutral one may still be a deep trap. There two charges are given where a level lies within 0.1 eV, and a neutral defect's spread carrier counts as given up. The screening length is 2π times the in-plane polarisability. One-electron levels are Kohn–Sham eigenvalues above that method's valence band, aligned by the far atoms with no charge correction. They're among the ten bands on either side of the last filled one, less those that spread over the cell. Without spin or spin–orbit coupling each holds two electrons. HSE06's solid reservoirs have r²SCAN+rVV10's cells, which are scaled to its own minimum unless they hold layers, chains or molecules. In a limit that is rich in one of the host's elements, the monolayer sets the other's, and no further compound is considered. A method in which the monolayer is unstable against its elements has no such limits. Heights count from the bent sheet, and nearest atoms are in Å from the defect's middle, with z along the normal. Moments are Hirshfeld's. A small v is a vacancy.", "notes": ["In HSE06 and r²SCAN+rVV10 neutral Ti_ad is metastable, since the same atoms are lower as another defect, which is described at the end. No barrier between them was calculated, and no other neutral value is of that form.", "Ti_ad(0) has another spin within 0.05 eV in HSE06, so its spin is undecided.", "In r²SCAN+rVV10 the level to the charge -2 lies well inside the conduction band, and isn't listed.", "In HSE06 the charge +2 is stable over less than 0.15 eV, which is within the method's error."], "host_values": {"lattice_constants_Å": {"HSE06": [3.419], "r²SCAN+rVV10": [3.431], "rev-vdW-DF2": [3.437]}, "bonds_in_HSE06_Å": {"W–Se": [2.55]}, "band_gap_eV": {"HSE06": 1.49, "screened hybrid": 1.95, "r²SCAN+rVV10": 1.12, "rev-vdW-DF2": 1.09, "r²SCAN+rVV10 with spin–orbit coupling": 0.96}, "valence_band_from_the_vacuum_eV": {"HSE06": -5.59, "screened hybrid": -5.85, "r²SCAN+rVV10": -5.4, "rev-vdW-DF2": -5.42, "r²SCAN+rVV10 with spin–orbit coupling": -5.26}, "static_screening_length_in_r²SCAN+rVV10_Å": 47.7, "formation_energy_eV_per_formula_unit": {"HSE06": -1.8, "r²SCAN+rVV10": -1.48, "rev-vdW-DF2": -1.35}}, "formation_energy_when_neutral_eV": {"caution": "Some of these results are doubtful; see the notes after them.", "from hcp Ti": {"HSE06": 2.59, "r²SCAN+rVV10": 2.84, "rev-vdW-DF2": 3.29}, "notes_on_the_results": {"caution": ["A carrier spreads over the cell, so this value depends on the cell's size. In r²SCAN+rVV10 it moves by +0.26 eV from Γ to the zone's boundary. At the charge 0 the same atoms were 1.7 eV lower as another defect, in HSE06, which isn't counted."]}}, "energy_released_as_the_free_neutral_atom_joins_the_sheet_eV": {"HSE06": 1.5, "r²SCAN+rVV10": 2.04, "rev-vdW-DF2": 2.11}, "charge_with_the_Fermi_level_at_mid_gap": {"HSE06": "+1", "screened hybrid": "+1", "r²SCAN+rVV10": "+1", "rev-vdW-DF2": "+1"}, "charges_stable_within_the_gap": {"HSE06": [2, 1, 0], "screened hybrid": [2, 1, 0]}, "charge_transition_levels": [{"transition": "(+2/+1)", "from_the_vacuum_eV": {"HSE06": -5.46, "screened hybrid": -5.58, "r²SCAN+rVV10": -5.62, "rev-vdW-DF2": -5.71, "r²SCAN+rVV10 with spin–orbit coupling": -5.62}, "above_the_valence_band_eV": {"HSE06": 0.13, "screened hybrid": 0.27, "r²SCAN+rVV10": -0.22, "rev-vdW-DF2": -0.29, "r²SCAN+rVV10 with spin–orbit coupling": -0.36}, "below_the_conduction_band_eV": {"HSE06": 1.35, "screened hybrid": 1.69, "r²SCAN+rVV10": 1.34, "rev-vdW-DF2": 1.38, "r²SCAN+rVV10 with spin–orbit coupling": 1.32}}, {"transition": "(+1/0)", "caution": "Some of these results are doubtful; see the notes after them.", "from_the_vacuum_eV": {"HSE06": -4.56, "screened hybrid": -4.59, "r²SCAN+rVV10": -4.68, "rev-vdW-DF2": -4.72, "r²SCAN+rVV10 with spin–orbit coupling": -4.68}, "above_the_valence_band_eV": {"HSE06": 1.03, "screened hybrid": 1.26, "r²SCAN+rVV10": 0.73, "rev-vdW-DF2": 0.7, "r²SCAN+rVV10 with spin–orbit coupling": 0.58}, "below_the_conduction_band_eV": {"HSE06": 0.46, "screened hybrid": 0.7, "r²SCAN+rVV10": 0.39, "rev-vdW-DF2": 0.39, "r²SCAN+rVV10 with spin–orbit coupling": 0.38}, "notes_on_the_results": {"caution": ["A carrier spreads over the cell, so this is a shallow, band-like level whose depth is mostly set by the cell's size, above all in the screened hybrid. In r²SCAN+rVV10 it moves by +0.24 eV from Γ to the zone's boundary. At the charge 0 the same atoms were 1.7 eV lower as another defect, in HSE06, which isn't counted."]}}, {"transition": "(0/-1)", "caution": "Some of these results are doubtful; see the notes after them.", "from_the_vacuum_eV": {"HSE06": -3.73, "screened hybrid": -3.89, "r²SCAN+rVV10": -4.07, "rev-vdW-DF2": -4.53, "r²SCAN+rVV10 with spin–orbit coupling": -4.1}, "above_the_valence_band_eV": {"HSE06": 1.86, "screened hybrid": 1.96, "r²SCAN+rVV10": 1.33, "rev-vdW-DF2": 0.9, "r²SCAN+rVV10 with spin–orbit coupling": 1.17}, "below_the_conduction_band_eV": {"HSE06": -0.37, "screened hybrid": -0.01, "r²SCAN+rVV10": -0.22, "rev-vdW-DF2": 0.2, "r²SCAN+rVV10 with spin–orbit coupling": -0.2}, "notes_on_the_results": {"caution": ["A carrier spreads over the cell at one of the two charges, so this value depends on the cell's size. In r²SCAN+rVV10 it moves by -0.14 eV from Γ to the zone's boundary. At the charge -1 the carrier is lower when spread over the cell in HSE06, where a higher state that holds it is counted. At the charge 0 the same atoms were 1.7 eV lower as another defect, in HSE06, which isn't counted."]}}], "agreement_of_the_methods": "HSE06, r²SCAN+rVV10 and rev-vdW-DF2 agree on the sign of the formation energy from the elements, and span 0.70 eV, or 21% of the largest. HSE06, screened hybrid, r²SCAN+rVV10 and rev-vdW-DF2 agree on its charge at mid-gap. From the vacuum, the 4 functionals' (+2/+1) levels span 0.25 eV, or 17% of HSE06's gap. From the vacuum, the 4 functionals' (+1/0) levels span 0.16 eV, or 11% of HSE06's gap. From the vacuum, the 4 functionals' (0/-1) levels span 0.80 eV, or 54% of HSE06's gap.", "states": [{"charge": 2, "method": "HSE06", "net_spin_μB": 2, "structure": "One Ti lies 1.54 Å beyond the sheet's outer plane of atoms, in line with a site of W along the normal, with 3 Se at 2.56 Å and 1 W at 3.14 Å.", "largest_moments_μB": ["Ti 1.87"], "Bader_charges_e": ["Ti +1.34"], "one_electron_levels_in_the_gap_eV": {"HSE06": ["1.24: up, empty, 56% on W, 23% on Se, 22% on Ti", "1.47: up, empty, 58% on W, 23% on Se, 20% on Ti", "1.33: down, empty, 81% on W, 16% on Se"], "r²SCAN+rVV10 with spin–orbit coupling": ["0.58: empty", "0.76: empty", "0.79 (×2): empty"]}, "charge_correction_eV": 3.17, "nearest_atoms": ["Ti 0.00 0.00 3.18", "Se 0.00 2.03 1.62", "Se 1.76 -1.02 1.63", "Se -1.76 -1.02 1.62", "W 0.00 0.00 0.04"]}, {"charge": 1, "method": "HSE06", "net_spin_μB": 3, "structure": "One Ti lies 1.53 Å beyond the sheet's outer plane of atoms, in line with a site of W along the normal, with 3 Se at 2.58 Å and 1 W at 3.07 Å.", "largest_moments_μB": ["Ti 2.21", "Se 0.08", "Se 0.08", "Se 0.08", "W 0.07", "W 0.07", "W 0.07"], "Bader_charges_e": ["Ti +1.13"], "one_electron_levels_in_the_gap_eV": {"HSE06": ["0.93: up, filled, 40% on W, 35% on Ti, 25% on Se"], "r²SCAN+rVV10 with spin–orbit coupling": ["0.03: filled", "0.62: filled"]}, "charge_correction_eV": 0.88, "nearest_atoms": ["Ti 0.00 0.00 3.20", "Se -1.79 -1.04 1.66", "Se 0.00 2.07 1.66", "Se 1.80 -1.04 1.66", "W 0.00 0.00 0.13"], "next_states_found": [{"higher_by_eV": {"HSE06": 0.17}, "net_spin_μB": 1, "structure": "One Ti lies 1.48 Å beyond the sheet's outer plane of atoms, in line with a site of W along the normal, with 3 Se at 2.55 Å and 1 W at 3.07 Å. Its moments are opposed (a broken-symmetry state), so this isn't a true gap between multiplets."}]}, {"charge": 0, "method": "HSE06", "net_spin_μB": 2, "structure": "One Ti lies 1.49 Å beyond the sheet's outer plane of atoms, in line with a site of W along the normal, with 3 Se at 2.57 Å and 1 W at 3.03 Å.", "largest_moments_μB": ["Ti 2.26", "W -0.24", "W -0.09", "W -0.09", "W -0.09", "W -0.09", "W -0.09"], "Bader_charges_e": ["Ti +1.07"], "electrons_spread_over_the_cell": 1, "one_electron_levels_in_the_gap_eV": {"HSE06": ["0.01 (×2): up, filled, 62% on Ti, 23% on W, 16% on Se", "0.92: up, filled, 43% on Ti, 34% on W, 23% on Se"], "r²SCAN+rVV10 with spin–orbit coupling": ["0.12 (×2): filled", "0.65: filled"]}, "nearest_atoms": ["Ti 0.00 0.00 3.15", "Se 0.00 2.08 1.65", "Se 1.80 -1.04 1.65", "Se -1.80 -1.04 1.65", "W 0.00 0.00 0.13"], "next_states_found": [{"higher_by_eV": {"HSE06": 0.02}, "net_spin_μB": 4, "structure": "One Ti lies 1.51 Å beyond the sheet's outer plane of atoms, in line with a site of W along the normal, with 3 Se at 2.57 Å and 1 W at 3.05 Å."}, {"higher_by_eV": {"HSE06": 0.36}, "net_spin_μB": 2, "structure": "One Ti lies 0.78 Å beyond the sheet's outer plane of atoms, in a hollow, with 3 Se at 2.36 and 2.50 (×2) Å and 1 W at 2.59 Å. Of the host's atoms, these have drawn apart: Se–W from 2.55 to 3.74 Å."}]}, {"charge": -1, "method": "HSE06", "net_spin_μB": 1, "structure": "One Ti lies 0.51 Å beyond the sheet's outer plane of atoms, in line with a site of W along the normal, with 3 Se at 2.39 and 2.45 (×2) Å and 1 W at 2.48 Å. Of the host's atoms, these have drawn together: W–W from 3.42 to 2.87 Å (×2). Of the host's atoms, these have drawn apart: Se–W from 2.55 to 3.98 Å. The sheet bends by 0.2 Å across the cell.", "largest_moments_μB": ["Ti 0.77", "W -0.29", "W 0.10", "W 0.10", "W 0.10", "W 0.09"], "Bader_charges_e": ["Ti +1.29"], "one_electron_levels_in_the_gap_eV": {"HSE06": ["0.04: up, filled, 55% on W, 33% on Se, 12% on Ti", "0.39: up, filled, 65% on W, 28% on Se, 7% on Ti", "0.77: up, filled, 49% on W, 26% on Ti, 25% on Se", "0.21: down, filled, 63% on W, 33% on Se", "0.50: down, filled, 66% on W, 28% on Se, 6% on Ti", "1.45: down, empty, 77% on W, 18% on Se, 5% on Ti"], "r²SCAN+rVV10 with spin–orbit coupling": ["0.03: filled", "0.11: filled", "0.26: filled", "0.32: filled", "0.70: filled", "0.93: empty"]}, "charge_correction_eV": 0.62, "nearest_atoms": ["Ti 0.00 0.00 2.26", "Se 2.06 -1.19 2.08", "Se -0.10 2.39 1.75", "Se -2.12 -1.11 1.75", "W -0.87 0.50 -0.01", "Se 1.30 -0.75 -1.10", "W 3.35 0.11 0.20", "W 1.58 -2.96 0.20"], "next_states_found": [{"higher_by_eV": {"HSE06": 0.17}, "net_spin_μB": 3, "structure": "One Ti lies 0.71 Å beyond the sheet's outer plane of atoms, in a hollow, with 3 Se at 2.38 and 2.52 (×2) Å and 1 W at 2.54 Å. Of the host's atoms, these have drawn apart: Se–W from 2.55 to 3.84 Å. The sheet bends by 0.1 Å across the cell."}]}], "lowest_neutral_shapes_of_the_search": [{"method": "r²SCAN+rVV10, roughly, in the small cell", "above_the_lowest_eV": 0.0, "net_spin_μB": 2, "structure": "One Ti lies 1.44 Å beyond the sheet's outer plane of atoms, in line with a site of W along the normal, with 3 Se at 2.54 Å and 1 W at 3.00 Å."}, {"method": "r²SCAN+rVV10, roughly, in the small cell", "above_the_lowest_eV": 0.02, "net_spin_μB": 0, "structure": "One Ti lies 0.41 Å beyond the sheet's outer plane of atoms, in line with a site of W along the normal, with 3 Se at 2.35 and 2.43 (×2) Å and 3 W at 2.47 and 3.81 (×2) Å. Of the host's atoms, these have drawn together: W–W from 3.43 to 2.87 Å and W–W from 3.43 to 2.89 Å. Of the host's atoms, these have drawn apart: Se–W from 2.56 to 4.02 Å."}, {"method": "r²SCAN+rVV10, roughly, in the small cell", "above_the_lowest_eV": 0.08, "net_spin_μB": 2, "structure": "One Ti lies 0.76 Å beyond the sheet's outer plane of atoms, in a hollow, with 3 Se at 2.35 and 2.47 (×2) Å and 1 W at 2.57 Å. Of the host's atoms, these have drawn apart: Se–W from 2.56 to 3.73 Å."}, {"method": "r²SCAN+rVV10, roughly, in the small cell", "above_the_lowest_eV": 0.26, "net_spin_μB": 4, "structure": "One Ti lies 1.06 Å beyond the sheet's outer plane of atoms, in a hollow, with 3 Se at 2.41 Å and 3 W at 3.28 and 3.30 (×2) Å."}], "the_same_neutral_atoms_as_another_defect": {"lower_by_eV": {"HSE06": 1.74, "r²SCAN+rVV10": 1.87}, "method": "HSE06", "net_spin_μB": 0, "structure": "One W lies in the sheet's middle plane, in a hollow, with 1 Ti at 2.46 Å, 2 W at 2.52 Å and 6 Se at 2.55 (×4) and 2.60 (×2) Å. One Ti lies 0.60 Å sideways from a site of W, with 6 Se at 2.41 (×2) and 2.94 (×4) Å and 5 W at 2.46, 3.04 (×2) and 3.54 (×2) Å."}, "run_times": ["r²SCAN+rVV10 single point in our DFT code (48 atoms): 34 s on 4 vCPUs (Intel Xeon).", "r²SCAN+rVV10 rough relaxations of the search, up to eight in turn, in our DFT code, 23 runs (49 atoms): 194 to 19,931 s each on 4 vCPUs (AMD EPYC, AMD EPYC 9755, Intel Xeon).", "relaxations with a learned potential, and not DFT (49 atoms): 10 s on one shared H100.", "relaxations with the learned potential PET-MAD, and not DFT (49 atoms): 71 s on 16 vCPUs (Intel Xeon).", "r²SCAN+rVV10 single point in our DFT code, 6 runs (108 to 109 atoms): 76 to 203 s each on 16 vCPUs (AMD EPYC 9755, Intel Xeon, Intel Xeon 6975P-C).", "r²SCAN+rVV10 relaxation in our DFT code, 15 runs (109 atoms): 64 to 1,227 s each on 16 vCPUs (AMD EPYC, AMD EPYC 9755, Intel Xeon, Intel Xeon 6975P-C).", "HSE06 single point in our DFT code (108 atoms): 291 s on 16 vCPUs (AMD EPYC 9755).", "HSE06 relaxation in our DFT code, 13 runs (109 atoms): 13 to 42 s each on one H100.", "r²SCAN+rVV10 search for a lower electronic state in our DFT code, 6 runs (109 atoms): 373 to 950 s each on 16 vCPUs (AMD EPYC 9755, Intel Xeon).", "HSE06 search for a lower electronic state in our DFT code, 5 runs (109 atoms): 41 to 80 s each on one H100.", "screened hybrid single point in our DFT code (108 atoms): 25 s on one H100.", "screened hybrid single point with a search for a lower electronic state in our DFT code, 4 runs (109 atoms): 117 to 171 s each on one H100.", "rev-vdW-DF2 single point in our DFT code (108 atoms): 64 s on 16 vCPUs (Intel Xeon).", "rev-vdW-DF2 relaxation with a search for a lower electronic state in our DFT code, 4 runs (109 atoms): 301 to 358 s each on 16 vCPUs (AMD EPYC 9755).", "r²SCAN+rVV10 spin–orbit single point in our DFT code (108 atoms): 15 s on one H100.", "r²SCAN+rVV10 spin–orbit single point with a search for a lower electronic state in our DFT code, 4 runs (109 atoms): 37 to 49 s each on one H100."]}